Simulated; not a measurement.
{"formula": "CuCd(SeO3)2", "space_group": "P2_1/c", "property": "relaxed structure and ground state", "method": {"name": "BLYP", "program": "dft", "in_general": "The crystal is relaxed with density functional theory in a plane-wave PAW code, using BLYP, a GGA functional, with spin. DFT starts from a learned potential's guess (PET-MAD or PET-OMat) where that lies near the starting structure, and from the starting structure too where the guess goes far. A few collinear magnetic orders are tried wherever a moment survives, and the relaxation keeps the starting symmetry unless such an order lowers it. All this is at 0 K, for perfectly ordered crystals, without zero-point energy, spin–orbit coupling, a Hubbard U or long-range dispersion forces."}, "values": {"volume_Å3_per_atom": 17.52, "density_g_per_cm3": 4.07, "formation_energy_eV_per_atom": -0.837, "band_gap_eV": 0.99, "least_direct_gap_eV": 1.01, "magnetic_order": "antiferromagnetic", "net_spin_moment_μB_per_formula_unit": 0.0, "largest_atomic_spin_moment_μB": 0.58}, "structure": {"cell": {"a": 7.372, "b": 12.613, "c": 7.586, "beta": 96.52}, "sites": [["Cu", "4e", 0.1945, 0.1077, 0.4915], ["Cd", "4e", 0.248, 0.0233, 0.0116], ["Se", "4e", 0.047, 0.7099, 0.7092], ["Se", "4e", 0.43, 0.5923, 0.1906], ["O", "4e", 0.0296, 0.6456, 0.9084], ["O", "4e", 0.0243, 0.606, 0.5532], ["O", "4e", 0.1645, 0.2284, 0.3272], ["O", "4e", 0.2841, 0.0177, 0.6968], ["O", "4e", 0.3546, 0.0347, 0.3294], ["O", "4e", 0.4599, 0.6112, 0.4176]], "relaxed_in": "BLYP", "starting_structure": "a measured one from the Crystallography Open Database", "before_relaxation": {"space_group": "P2_1/c", "cell": {"a": 7.515, "b": 10.394, "c": 7.257, "beta": 94.4}, "sites": [["Cu", "4e", 0.1835, 0.0819, 0.4769], ["Cd", "4e", 0.2396, 0.0497, 0.0134], ["Se", "4e", 0.0676, 0.7201, 0.7462], ["Se", "4e", 0.4468, 0.6071, 0.1975], ["O", "4e", 0.0433, 0.6198, 0.9278], ["O", "4e", 0.0477, 0.6139, 0.5687], ["O", "4e", 0.139, 0.2109, 0.2787], ["O", "4e", 0.2882, 0.011, 0.7123], ["O", "4e", 0.3685, 0.0144, 0.3305], ["O", "4e", 0.4866, 0.6382, 0.424]]}}, "measured": ["Measured at an unlisted temperature: a = 7.515 Å, b = 10.394 Å, c = 7.257 Å and β = 94.40° (Cao et al., Dalton Transactions, 2015; COD 7035127). The relaxed volume is 24.0% larger. In the measured cell, the relaxed fractional coordinates put the farthest atom 0.43 Å from its measured place. One Cu atom's 5 nearest O in the measured crystal lie at a mean of 2.04 Å, and in the relaxed one the same atoms lie at a mean of 2.27 Å. One Se atom's 3 nearest O in the measured crystal lie at a mean of 1.70 Å, and in the relaxed one the same atoms lie at a mean of 1.75 Å. Either the calculation or the measurement may be at fault, since published coordinates are often much less sure than the cell."], "notes_on_the_results": {"notes": ["Relaxed CuCd(SeO₃)₂: space group P2_1/c, 40 atoms in the primitive cell, 17.52 Å³ per atom, 4.07 g/cm³", "Neighbours: Cu has 4 O at 1.95 to 2.02 Å [CuO₄, with angles of 90 to 161°]. Cd has 6 O at 2.27 to 2.47 Å. Se1 and Se2 have 3 O at 1.73 to 1.77 Å [SeO₃ trigonal pyramid]. O1 and O3 have 1 Se at 1.73 to 1.74 Å and 1 Cu at 1.95 to 1.96 Å (Se–O–Cu 119 to 127°). O2 and O6 have 1 Se at 1.73 to 1.76 Å and 2 Cd at 2.27 to 2.47 Å. O4 and O5 have 1 Se at 1.76 to 1.77 Å, 1 Cu at 1.98 to 2.02 Å (Se–O–Cu 117 to 126°) and 1 Cd at 2.43 to 2.45 Å. The shortest Cd–Cd distance is 3.69 Å, Cu–Cd 3.86 Å and Cu–Cu 3.96 Å.", "DFT ends in this structure from a learned potential's guess, which lay near the starting structure.", "Formation energy: −0.837 eV per atom, from fcc Cu (space group Fm-3m), hcp Cd (space group P6_3/mmc), trigonal Se (space group P3_121) and O₂ molecules.", "Magnetism: antiferromagnetic, with no net moment. Spins are opposed in all of the Cu–Cu pairs at 3.96 Å and in none at 5.22 Å. The spins form alternating (100) layers, 2.9 to 4.5 Å apart. The moments within atomic spheres, whose radii are about 0.4 of each atom's shortest bond and so grow with it, are Cu ±0.58, O1 ±0.10, O3 ±0.10, O4 ±0.05, O5 ±0.06 μB.", "This is the lowest state found from 19 collinear starts. On the structure relaxed from parallel spins, rougher runs with fewer k-points give the states these energies in meV per Cu, by the share of Cu–Cu pairs that are opposed: this order (all at 3.96 Å, none at 5.22 Å and all at 5.25 Å), −3.3; none at 3.96 Å, none at 5.22 Å and all at 5.25 Å, −3.3; all at 3.96 Å, half at 5.22 Å and all at 5.25 Å, −1.0; none at 3.96 Å, half at 5.22 Å and all at 5.25 Å, −1.0; parallel, 0. With the full k-points, and relaxed only where that promised a gain, this state lies 3.3 meV per Cu below parallel spins. Relaxing this order promised next to no gain, so its structure is the one to which the parallel start relaxed. The list leaves out further states, from 0.0 up.", "Band gap (BLYP): 0.99 eV, indirect, from a point near k = (0.3, 0, −0.53) to the zone-boundary point k = (0.5, 0.5, 0). The least direct gap is 1.01 eV, at Γ. Here k is in the reciprocal axes of the conventional cell."]}, "run_times": {"this_calculation": ["The learned potential PET-MAD, first guess at the structure, which DFT may not use (40 atoms): 17 s on 4 vCPUs (AMD EPYC).", "BLYP single point, 26 runs (spin-polarised): from 11 s (40 atoms, 18 k-points, light settings) to 1.9 min (40 atoms, 60 k-points) on 16 vCPUs, summing to 12 min.", "BLYP single point (40 atoms, 18 k-points, light settings): 18 s on 4 vCPUs (AMD EPYC).", "BLYP relaxation, 4 runs (spin-polarised): from 26 s (40 atoms, 36 k-points, 2 steps) to 3.0 min (80 atoms, 16 k-points, 10 steps) on 16 vCPUs, summing to 6.1 min.", "BLYP single point with band energies, 2 runs (40 atoms, 60 k-points, spin-polarised): 77 s (bands at 30 k-points) and 2.5 min (bands at 96 k-points) on 16 vCPUs (AMD EPYC).", "Together these used 5.9 vCPU-hours."]}}